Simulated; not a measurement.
{"formula": "LaMg7Zn5", "space_group": "Imm2", "property": "relaxed structure and formation energy", "method": {"name": "r²SCAN", "program": "dft", "known_error": "On alloys and other crystals with few anions or none in our tests, it missed measured formation enthalpies by 0.05 eV per atom and volumes by 1.5% on average. Its competing phases and elements may have used any of our builds. Put on one zero, their energies agreed within 0.13 meV per atom in nine of ten, but about one magnetic run in fifty ended in another state."}, "notes": ["A learned potential took the relaxation's first steps, and DFT finished it. No distortion of lower symmetry was looked for, except any that an order of spins or orbitals brings, so the crystal may be unstable against one.", "The hull is built from a list of measured and predicted phases of these elements, in the same method. Most of those were relaxed by a learned potential and then loosely by DFT, which in a few left the potential's cell as it was.", "The states at the Fermi level are averaged over about 0.1 eV.", "A label such as Mg1 counts that element's sites, in the structure's order.", "The formation energy is relative to double hcp La, hcp Mg and hcp Zn.", "Our list of phases has no other structure of this formula, so none was compared."], "values": {"formation_energy_eV_per_atom": -0.185, "energy_above_hull_meV_per_atom": 1, "cohesive_energy_eV_per_atom": 1.97, "band_gap_eV": 0.0, "states_at_fermi_level_per_eV_per_atom": 0.27, "unenhanced_sommerfeld_coefficient_mJ_per_K2_per_mol_of_atoms": 0.65, "density_g_per_cm3": 4.16, "volume_Å3_per_atom": 19.54, "magnetic_order": "none", "dimensions_of_bonding": 3, "is_polar": true, "nearest_neighbours_Å": {"Zn–Zn": 2.7, "Mg–Zn": 2.79, "Mg–Mg": 2.9, "La–Mg": 3.33}, "neighbours": {"La": "10 Mg at 3.33 to 3.50 Å and 10 Zn (2 at 3.41, 4 at 3.62 and 4 at 3.74 Å)", "Mg1": "6 Zn (4 at 2.87 and 2 at 3.00 Å), 7 Mg (1 at 2.96, 2 at 3.19 and 4 at 3.40 Å) and 1 La at 3.33 Å", "Mg2": "9 Mg at 2.96 to 3.43 Å, 4 Zn at 2.97 Å and 1 La at 3.44 Å", "Mg3": "4 Zn at 2.82 Å, 6 Mg (2 at 2.97, 2 at 2.98 and 2 at 3.10 Å) and 2 La at 3.50 Å [distorted icosahedron]", "Mg4": "5 Zn (2 at 2.79, 2 at 2.84 and 1 at 2.89 Å), 5 Mg at 2.97 to 3.19 Å and 2 La at 3.38 Å [distorted icosahedron]", "Mg5": "5 Zn (2 at 2.88, 2 at 3.00 and 1 at 3.09 Å), 8 Mg at 2.90 to 3.43 Å and 1 La at 3.36 Å", "Zn1": "4 Zn at 2.73 Å, 6 Mg (2 at 2.89, 2 at 3.00 and 2 at 3.09 Å) and 2 La at 3.41 Å [distorted icosahedron]", "Zn2": "3 Zn (1 at 2.70 and 2 at 2.73 Å), 7 Mg at 2.79 to 3.00 Å and 2 La at 3.62 and 3.74 Å [icosahedron]"}, "lowest_mixture_of_other_formulas": [{"formula": "LaMg8Zn4", "space_group": "I4/mmm", "share_of_atoms": 0.8, "formation_energy_eV_per_atom": -0.171, "structure_is_from": "Alexandria"}, {"formula": "LaMgZn5", "space_group": "Pnma", "share_of_atoms": 0.108, "formation_energy_eV_per_atom": -0.319, "structure_is_by_analogy": true}, {"formula": "MgZn2", "space_group": "P6_3/mmc", "share_of_atoms": 0.092, "formation_energy_eV_per_atom": -0.165, "structure_is_from": "the Materials Project"}], "energy_above_that_mixture_meV_per_atom": 1}, "structure": {"cell": {"a": 5.43, "b": 9.62, "c": 9.727}, "sites": [["La", "2a", 0, 0, 0], ["Mg", "2a", 0, 0, 0.3422], ["Mg", "2a", 0, 0, 0.6462], ["Mg", "2b", 0, 0.5, 0.2734], ["Mg", "4d", 0, 0.291, 0.4983], ["Mg", "4d", 0, 0.349, 0.9914], ["Zn", "2b", 0, 0.5, 0.7113], ["Zn", "8e", 0.249, 0.2555, 0.7463]], "relaxed_in": "r²SCAN", "before_relaxation": {"source": "a calculated one from the Alexandria database", "space_group": "Imm2", "cell": {"a": 5.583, "b": 9.609, "c": 9.706}, "sites": [["La", "2a", 0, 0, 0], ["Mg", "2a", 0, 0, 0.3429], ["Mg", "2a", 0, 0, 0.6483], ["Mg", "2b", 0, 0.5, 0.2733], ["Mg", "4d", 0, 0.2909, 0.4984], ["Mg", "4d", 0, 0.3483, 0.9914], ["Zn", "2b", 0, 0.5, 0.7129], ["Zn", "8e", 0.2492, 0.2552, 0.7462]]}}, "notes_on_the_results": {"notes": ["The relaxed crystal is itself among the listed phases, one from Alexandria.", "No lower state came from starting with parallel spins."]}, "run_times": {"relaxation_and_ground_state": ["The learned potential PET-MAD, first guess at the structure, which DFT may not use (13 atoms): 12 s on 4 vCPUs (AMD EPYC).", "r²SCAN single point, 4 runs (13 atoms): from 18 s (144 k-points, light settings) to 39 s (144 k-points, spin-polarised, light settings) on 4 vCPUs (AMD EPYC), summing to 1.8 min.", "r²SCAN single point (13 atoms, 375 k-points): 14 s on 16 vCPUs (AMD EPYC).", "r²SCAN relaxation, 2 runs (13 atoms): 13 s (160 k-points, 5 steps) and 19 s (375 k-points, 4 steps) on 16 vCPUs (AMD EPYC).", "r²SCAN single point with band energies (13 atoms, 160 k-points, bands at 145 k-points): 33 s on 16 vCPUs (Intel Xeon).", "Together these used 29 vCPU-minutes."]}}